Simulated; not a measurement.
{"formula": "Ag2CdF4", "space_group": "Cmmm", "property": "electric field gradients and quadrupole couplings", "method": {"name": "r²SCAN", "program": "dft", "known_error": "In our tests on 74 crystals, 83 quadrupole couplings of various elements lay typically 10% from the measured ones, and within 25% four times in five, though small ones can be far off."}, "notes": ["The gradients are for atoms at rest. Vzz is the tensor's principal value of largest size. A site's number counts its element's sites in the structure's order.", "The remaining notes are on the crystal's structure and ground state.", "r²SCAN puts Cu's and Ag's filled d levels too high, so such a compound's gap is typically 1 to 2 eV too narrow, and can close."], "values": {"sites": {"Ag": {"Vzz_1e21_V_per_m2": 2.13, "asymmetry": 0.67, "Vzz_axis": "at 69° to its shortest bond (to F)"}, "Cd": {"Vzz_1e21_V_per_m2": 5.44, "asymmetry": 0.4}, "F1": {"Vzz_1e21_V_per_m2": -2.58, "asymmetry": 0.52}, "F2": {"Vzz_1e21_V_per_m2": -0.43, "asymmetry": 0.03}}}, "structure": {"cell": {"a": 6.902, "b": 9.93, "c": 3.487}, "sites": [["Ag", "4e", 0.25, 0.25, 0], ["Cd", "2c", 0.5, 0, 0.5], ["F", "4g", 0.2951, 0, 0], ["F", "4j", 0, 0.2766, 0.5]], "relaxed_in": "r²SCAN", "starting_structure": "a calculated one, made by putting other elements into a structure from the Materials Project or the Crystallography Open Database and relaxing it with the learned potential PET-OMat"}, "ground_state": {"method": "r²SCAN", "program": "dft", "energy_above_hull_meV_per_atom": 83, "magnetic_order": "none"}, "notes_on_the_results": {"notes": ["By Löwdin's projections, Ag's d orbitals hold 9.98 electrons, and dxy + dx²−y² − (dxz + dyz)/2 − dz² is 0.00, with z along the axis of Vzz. These counts move charge from anions to cations, so they compare only between sites with like neighbours, and to about 0.03 electron. A positive imbalance makes Vzz more positive, but uneven p orbitals, which aren't counted, often outweigh it."]}, "run_times": {"this_property": ["r²SCAN single point with electric field gradients (7 atoms, 324 k-points): 15 s on 4 vCPUs (Intel Xeon).", "r²SCAN single point (7 atoms, 324 k-points): 19 s on 4 vCPUs (Intel Xeon).", "Together these used 2.3 vCPU-minutes."]}}